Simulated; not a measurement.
{"formula": "SrMg14NiO16", "space_group": "P4/mmm", "property": "magnetic ordering temperature, exchange couplings and magnons", "method": {"name": "r²SCAN linear response, with a classical Monte Carlo", "program": "The DFT code and UppASD 6.0.2"}, "notes": ["The spins are turned slightly, with all the electrons free to relax, and the energy is mapped on E = −Σ J e·e over pairs of unit vectors, so a positive J favours parallel spins.", "The magnons are from linear spin-wave theory without anisotropy.", "The response leaves out the U with which the crystal was relaxed.", "The Curie–Weiss temperature is much rougher than an ordering temperature, and can have the wrong sign where couplings compete.", "A coupling's neighbours are the number of such pairs that an atom of its first site has, on average.", "With the same couplings, quantum spins S would have mean-field and Curie–Weiss temperatures (S + 1)/S times as large as these classical ones.", "The remaining notes are on the crystal's structure and ground state.", "In our tests on oxides of divalent Mn or Ni, the gap in r²SCAN with a U was mostly too narrow, by up to 1.8 eV.", "r²SCAN+U can choose the wrong magnetic order, or give one to a crystal that really has none."], "caution": "Some of these results are doubtful; see the notes after them.", "structure": {"cell": {"a": 8.547, "c": 4.337}, "sites": [["Sr", "1a", 0, 0, 0], ["Mg", "2f", 0, 0.5, 0], ["Mg", "4j", 0.2564, 0.2564, 0], ["Mg", "4m", 0.2598, 0, 0.5], ["Mg", "4o", 0.2526, 0.5, 0.5], ["Ni", "1c", 0.5, 0.5, 0], ["O", "1b", 0, 0, 0.5], ["O", "1d", 0.5, 0.5, 0.5], ["O", "2e", 0, 0.5, 0.5], ["O", "4k", 0.2507, 0.2507, 0.5], ["O", "4l", 0.2721, 0, 0], ["O", "4n", 0.2538, 0.5, 0]], "relaxed_in": "r²SCAN+U (U = 2.4 eV on Ni)", "starting_structure": "a calculated one from the Materials Project"}, "values": {"neel_temperature_K": null, "mean_field_temperature_K": 208, "curie_weiss_temperature_K": -197, "model_keeps_the_order": true, "magnon_bandwidth_meV": 57, "fastest_magnon_speed_km_per_s": 37, "slowest_magnon_speed_km_per_s": 0.36, "mean_spins_with_what_they_induce_μB": {"Ni": 1.95}, "chief_couplings": [{"pair": "Ni–Ni", "distance_Å": 4.34, "neighbours": 2, "spins": "opposed", "J_meV": -26.1}, {"pair": "Ni–Ni", "distance_Å": 8.67, "neighbours": 2, "spins": "parallel", "J_meV": 0.8}]}, "ground_state": {"method": "r²SCAN+U", "program": "dft", "energy_above_hull_meV_per_atom": 99, "magnetic_order": "antiferromagnetic"}, "notes_on_the_results": {"notes": ["In this calculation it is an insulator.", "All of one atom's couplings add up to: Ni +53.7 meV. In such a sum each counts as positive where it favours this order. The model fades them out between 7 and 14 Å, and each sum is of the faded ones, though the chief couplings are given whole. In the model, parallel spins lie 52 meV per spin above this order, with the structure held.", "In the model this order is stable against every small turn, so no spiral, canting or other order lies lower.", "In a classical Monte Carlo (UppASD) it orders at 7.3 K, against 208 K in mean field. Its couplings of over a twentieth of the strongest join the spins only into chains. The Monte Carlo's figure then rests on what little holds the order together, and on the shape of the sample that was simulated, so it isn't given as a value. Whether and where the real crystal orders would also depend on quantum fluctuations and on the anisotropy, which is left out.", "The response is on a k-mesh of 45 points, with a smearing of 0.05 eV.", "For Cr, Mn, Fe and Ni, r²SCAN's couplings are usually too strong (judging by Alaei et al., arXiv:2504.15764). Classical spins order too low, which partly hides that in the temperature."]}, "run_times": {"this_property": ["r²SCAN single point (64 atoms, 3×3×3 k-mesh, spin-polarised, light settings): 14 s on 16 vCPUs (Intel Xeon).", "r²SCAN single point with exchange couplings (64 atoms, 45 k-points, spin-polarised): 1.8 min on 16 vCPUs (Intel Xeon).", "UppASD, classical Heisenberg Monte Carlo temperature scan with the model's ground state and spin waves (2 spins and 38 couplings per cell, supercells of some thousands of spins): 2.5 min on 2 vCPUs (AMD EPYC).", "Together these used 38 vCPU-minutes."]}}